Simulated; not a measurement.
{"formula": "MgPdSb", "space_group": "F-43m", "property": "surface energy and work function", "of": {"face": "(1 1 0)", "termination": "MgPdSb, with MgPdSb at 2.23 Å beneath it as cut"}, "method": {"name": "r²SCAN on a slab", "program": "dft", "known_error": "In our r²SCAN tests, work functions were 0.2 eV too low on average and up to 0.7 (37 faces of 16 crystals), and five elements' mean surface energies within 21% of measurement; compounds' are untested."}, "notes": ["The surface stress is rough: in our test on one face of a metal, it went from 0.8 to 1.9 N/m with the mesh and the thickness.", "The cut breaks 14.3 Mg–Sb (3.15 Å), 7.1 Mg–Pd (2.73 Å) and 7.1 Pd–Sb (2.73 Å) bonds per nm², for the two new faces together.", "The slab is bare and stoichiometric. A learned potential (PET-OMat) chose its cut and starting positions, from which r²SCAN relaxed it. A reconstruction may have been missed, and no other thickness was tried.", "The values leave out spin–orbit coupling."], "structure": {"cell": {"a": 6.295}, "sites": [["Mg", "4a", 0, 0, 0], ["Pd", "4c", 0.25, 0.25, 0.25], ["Sb", "4b", 0.5, 0.5, 0.5]], "relaxed_in": "r²SCAN", "starting_structure": "a calculated one from the Materials Project", "slab": {"atoms": 21, "thickness_A": 15.6, "surface_cell": {"a": 4.45, "b": 6.29, "gamma": 90.0}}}, "values": {"surface_energy_J_per_m2": 0.96, "work_function_eV": 4.45, "tensile_surface_stress_averaged_over_directions_N_per_m": 0.5, "outer_atoms_move_out_from_slab_middle_A": {"Mg": -0.17, "Pd": -0.15, "Sb": 0.07}}, "ground_state": {"method": "r²SCAN", "program": "dft", "energy_above_hull_meV_per_atom": 0, "magnetic_order": "none"}, "run_times": {"this_property": ["The learned potential PET-OMat, first guess at the structure, which DFT may not use (3 atoms): 9 s on 4 vCPUs (AMD EPYC).", "The learned potential PET-OMat, screening and relaxations of candidate slabs, 3 runs (at most 112 atoms): from 26 s (1 face) to 72 s (7 faces) on 16 vCPUs (Intel Xeon), summing to 2.1 min.", "r²SCAN relaxation in a fixed cell, 4 runs (cell with vacuum): from 12 s (12 atoms, 81 k-points, 4 steps) to 55 s (30 atoms, 36 k-points, 4 steps) on 16 vCPUs (AMD EPYC), summing to 2.3 min.", "r²SCAN single point, 3 runs (cell with vacuum): from 25 s (15 atoms, 169 k-points) to 53 s (30 atoms, 81 k-points) on 16 vCPUs (AMD EPYC), summing to 2.1 min.", "r²SCAN single point, 5 runs: from 38 s (12 atoms, 169 k-points, cell with vacuum) to 90 s (3 atoms, 3,510 k-points) on 4 vCPUs (AMD EPYC), summing to 5.0 min.", "Together these used 2.1 vCPU-hours.", "These runs were for 4 cuts of its faces together."]}}